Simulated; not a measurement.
{"formula": "Ag3IrCl2F6", "space_group": "C2/m", "property": "band gap", "method": {"name": "HSE06, without phonons or spin–orbit coupling", "program": "dft", "known_error": "In our one test on a magnet of a 4d or 5d metal HSE06's gap was about 2 eV wider than the measured one, and in 44 magnetic insulators of 3d metals it missed by 0.7 eV on average."}, "notes": ["Whether the gap is direct is judged in the zone of the magnetic cell, which is twice as large as the crystal's primitive cell and folds its bands.", "HSE06 with spin–orbit coupling isn't set up here for magnets.", "Spin–orbit coupling, which is left out, may change this gap.", "An atomic sphere holds only a third to three quarters of a 4d or 5d ion's spin.", "The remaining notes are on the crystal's structure and ground state.", "Without a U, r²SCAN can turn an insulating oxide or halide with moments into a metal.", "The magnetic orders were compared without spin–orbit coupling, which is strong on Ir, and can change which is lowest.", "r²SCAN can give a metal moments that are too large, or that the real one lacks, and can choose the wrong order."], "values": {"band_gap_eV": 0.38, "gap_type": "indirect", "least_direct_gap_eV": 0.54, "band_gap_with_spin_orbit_eV": null, "sizes_of_the_largest_moments_within_atomic_spheres_μB": {"Ir": 0.81, "F": 0.12}}, "structure": {"cell": {"a": 13.126, "b": 6.729, "c": 4.565, "beta": 89.23}, "sites": [["Ag", "2a", 0, 0, 0], ["Ag", "4f", 0.25, 0.25, 0.5], ["Ir", "2d", 0, 0.5, 0.5], ["Cl", "4i", 0.1841, 0, 0.1578], ["F", "4i", 0.3827, 0, 0.7432], ["F", "8j", 0.067, 0.2911, 0.7141]], "relaxed_in": "r²SCAN", "starting_structure": "a calculated one from the Alexandria database"}, "ground_state": {"method": "r²SCAN", "program": "dft", "energy_above_hull_meV_per_atom": 0, "band_gap_eV": 0.0, "band_gap_with_spin_orbit_eV": 0.0, "magnetic_order": "antiferromagnetic"}, "notes_on_the_results": {"notes": ["The remaining notes are on the crystal's structure and ground state.", "Spin–orbit coupling takes the ground state's density of states at the Fermi level from 0.07 to 0.30 per eV per atom."]}, "run_times": {"this_property": ["HSE06 single point with band energies, 2 runs (24 atoms, 32 k-points, spin-polarised): 3.4 min (bands at 5 k-points) and 3.6 min (bands at 6 k-points) on 16 vCPUs (Intel Xeon).", "HSE06 single point with band energies (24 atoms, 32 k-points, bands at 6 k-points, spin-polarised): 2.0 min on 32 vCPUs (Intel Xeon).", "PBEsol+U single point, 4 runs (24 atoms, 8 k-points, spin-polarised): 13 to 17 s each on 4 vCPUs (Intel Xeon), summing to 61 s.", "PBEsol+U search for the lowest filling of the orbitals (24 atoms, 8 k-points, spin-polarised, light settings): 5.0 min on 4 vCPUs (Intel Xeon).", "Together these used 3.4 vCPU-hours."]}}